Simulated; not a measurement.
{"formula": "C6H12CaN4O9S2", "space_group": "P-1", "property": "electric field gradients and quadrupole couplings", "method": {"name": "r²SCAN+rVV10", "program": "dft", "known_error": "In our tests on 74 crystals, 83 quadrupole couplings of various elements lay typically 10% from the measured ones, and within 25% four times in five, though small ones can be far off."}, "notes": ["The gradients are for atoms at rest. Vzz is the tensor's principal value of largest size. A coupling is the size of eQVzz/h, for the isotope's tabulated quadrupole moment Q (Stone, IAEA, INDC(NDS)-0833, 2021). A site's number counts its element's sites in the structure's order.", "Our tests had no ²H, and no ¹⁴N in a molecule. Where water or a CH₃, NH₃ or NH₄ group turns, a measured coupling is an average, and can be far smaller.", "The remaining notes are on the crystal's structure and ground state.", "The gap in r²SCAN+rVV10 is typically 20 to 30% too narrow, by our tests."], "caution": "Some of these results are doubtful; see the notes after them.", "structure": {"cell": {"a": 5.866, "b": 9.164, "c": 12.787, "alpha": 76.14, "beta": 89.77, "gamma": 79.45}, "sites": [["Ca", "2i", 0.189, 0.0572, 0.2004], ["C", "2i", 0.1292, 0.4473, 0.1277], ["C", "2i", 0.2053, 0.448, 0.6478], ["C", "2i", 0.2243, 0.5802, 0.1021], ["C", "2i", 0.2929, 0.5822, 0.6253], ["C", "2i", 0.4616, 0.5308, 0.1197], ["C", "2i", 0.4659, 0.4632, 0.3797], ["O", "2i", 0.0289, 0.8608, 0.3262], ["O", "2i", 0.0785, 0.2211, 0.4497], ["O", "2i", 0.0967, 0.8114, 0.9404], ["O", "2i", 0.1009, 0.7913, 0.719], ["O", "2i", 0.1655, 0.2386, 0.9131], ["O", "2i", 0.1902, 0.8588, 0.1113], ["O", "2i", 0.2906, 0.8675, 0.5528], ["O", "2i", 0.449, 0.975, 0.3545], ["O", "2i", 0.4538, 0.974, 0.8816], ["N", "2i", 0.2948, 0.324, 0.1592], ["N", "2i", 0.3885, 0.3344, 0.6554], ["N", "2i", 0.4095, 0.6147, 0.3614], ["N", "2i", 0.4946, 0.378, 0.1524], ["H", "2i", 0.0497, 0.5639, 0.8755], ["H", "2i", 0.0296, 0.136, 0.603], ["H", "2i", 0.0312, 0.4266, 0.6586], ["H", "2i", 0.1505, 0.7676, 0.3403], ["H", "2i", 0.3364, 0.3915, 0.3966], ["H", "2i", 0.3439, 0.9065, 0.9049], ["H", "2i", 0.3732, 0.9393, 0.4217], ["H", "2i", 0.3536, 0.6949, 0.8187], ["H", "2i", 0.39, 0.2201, 0.6651], ["H", "2i", 0.3815, 0.0693, 0.8989], ["H", "2i", 0.3988, 0.4055, 0.8877], ["H", "2i", 0.4465, 0.9633, 0.6256], ["S", "2i", 0.0735, 0.7666, 0.0587], ["S", "2i", 0.1376, 0.7674, 0.6093]], "relaxed_in": "r²SCAN+rVV10", "starting_structure": "a measured one from the Crystallography Open Database"}, "values": {"sites": {"Ca": {"Vzz_1e21_V_per_m2": -0.87, "asymmetry": 0.63, "isotope": "43Ca", "quadrupole_coupling_size_MHz": 0.861, "highest_NQR_line_MHz": 0.177}, "C1": {"Vzz_1e21_V_per_m2": -1.91, "asymmetry": 0.96}, "C2": {"Vzz_1e21_V_per_m2": -2.35, "asymmetry": 0.33}, "C3": {"Vzz_1e21_V_per_m2": -0.88, "asymmetry": 0.91}, "C4": {"Vzz_1e21_V_per_m2": 0.94, "asymmetry": 0.82}, "C5": {"Vzz_1e21_V_per_m2": -2.52, "asymmetry": 0.32}, "C6": {"Vzz_1e21_V_per_m2": -2.03, "asymmetry": 0.83}, "O1": {"Vzz_1e21_V_per_m2": -13.4, "asymmetry": 0.83, "isotope": "17O", "quadrupole_coupling_size_MHz": 8.32, "highest_NQR_line_MHz": 2.26}, "O2": {"Vzz_1e21_V_per_m2": 12.0, "asymmetry": 0.09, "isotope": "17O", "quadrupole_coupling_size_MHz": 7.43, "highest_NQR_line_MHz": 2.23}, "O3": {"Vzz_1e21_V_per_m2": 12.8, "asymmetry": 0.09, "isotope": "17O", "quadrupole_coupling_size_MHz": 7.92, "highest_NQR_line_MHz": 2.37}, "O4": {"Vzz_1e21_V_per_m2": 12.8, "asymmetry": 0.18, "isotope": "17O", "quadrupole_coupling_size_MHz": 7.93, "highest_NQR_line_MHz": 2.36}, "O5": {"Vzz_1e21_V_per_m2": 12.2, "asymmetry": 0.19, "isotope": "17O", "quadrupole_coupling_size_MHz": 7.57, "highest_NQR_line_MHz": 2.26}, "O6": {"Vzz_1e21_V_per_m2": 12.5, "asymmetry": 0.16, "isotope": "17O", "quadrupole_coupling_size_MHz": 7.77, "highest_NQR_line_MHz": 2.32}, "O7": {"Vzz_1e21_V_per_m2": 12.5, "asymmetry": 0.04, "isotope": "17O", "quadrupole_coupling_size_MHz": 7.73, "highest_NQR_line_MHz": 2.32}, "O8": {"Vzz_1e21_V_per_m2": -12.7, "asymmetry": 0.82, "isotope": "17O", "quadrupole_coupling_size_MHz": 7.86, "highest_NQR_line_MHz": 2.14}, "O9": {"Vzz_1e21_V_per_m2": -14.5, "asymmetry": 0.74, "isotope": "17O", "quadrupole_coupling_size_MHz": 8.96, "highest_NQR_line_MHz": 2.47}, "N1": {"Vzz_1e21_V_per_m2": -7.93, "asymmetry": 0.97, "Vzz_axis": "at 35° to its shortest bond (to C)", "isotope": "14N", "quadrupole_coupling_size_MHz": 3.92, "highest_NQR_line_MHz": 3.89}, "N2": {"Vzz_1e21_V_per_m2": 5.45, "asymmetry": 0.93, "Vzz_axis": "at 74° to the line to its nearest atom, an H", "isotope": "14N", "quadrupole_coupling_size_MHz": 2.69, "highest_NQR_line_MHz": 2.65}, "N3": {"Vzz_1e21_V_per_m2": -7.89, "asymmetry": 0.94, "Vzz_axis": "at 35° to its shortest bond (to C)", "isotope": "14N", "quadrupole_coupling_size_MHz": 3.9, "highest_NQR_line_MHz": 3.84}, "N4": {"Vzz_1e21_V_per_m2": 5.55, "asymmetry": 0.98, "isotope": "14N", "quadrupole_coupling_size_MHz": 2.74, "highest_NQR_line_MHz": 2.73}, "H1": {"Vzz_1e21_V_per_m2": 3.05, "asymmetry": 0.07, "isotope": "2H", "quadrupole_coupling_size_MHz": 0.211, "highest_NQR_line_MHz": 0.162}, "H2": {"Vzz_1e21_V_per_m2": 3.86, "asymmetry": 0.1, "isotope": "2H", "quadrupole_coupling_size_MHz": 0.267, "highest_NQR_line_MHz": 0.207}, "H3": {"Vzz_1e21_V_per_m2": 2.95, "asymmetry": 0.08, "isotope": "2H", "quadrupole_coupling_size_MHz": 0.204, "highest_NQR_line_MHz": 0.157}, "H4": {"Vzz_1e21_V_per_m2": 3.13, "asymmetry": 0.12, "isotope": "2H", "quadrupole_coupling_size_MHz": 0.217, "highest_NQR_line_MHz": 0.169}, "H5": {"Vzz_1e21_V_per_m2": 2.77, "asymmetry": 0.08, "isotope": "2H", "quadrupole_coupling_size_MHz": 0.191, "highest_NQR_line_MHz": 0.147}, "H6": {"Vzz_1e21_V_per_m2": 3.78, "asymmetry": 0.13, "isotope": "2H", "quadrupole_coupling_size_MHz": 0.261, "highest_NQR_line_MHz": 0.205}, "H7": {"Vzz_1e21_V_per_m2": 3.47, "asymmetry": 0.13, "isotope": "2H", "quadrupole_coupling_size_MHz": 0.24, "highest_NQR_line_MHz": 0.188}, "H8": {"Vzz_1e21_V_per_m2": 3.02, "asymmetry": 0.19, "isotope": "2H", "quadrupole_coupling_size_MHz": 0.208, "highest_NQR_line_MHz": 0.166}, "H9": {"Vzz_1e21_V_per_m2": 2.99, "asymmetry": 0.16, "isotope": "2H", "quadrupole_coupling_size_MHz": 0.206, "highest_NQR_line_MHz": 0.163}, "H10": {"Vzz_1e21_V_per_m2": 3.77, "asymmetry": 0.14, "isotope": "2H", "quadrupole_coupling_size_MHz": 0.26, "highest_NQR_line_MHz": 0.205}, "H11": {"Vzz_1e21_V_per_m2": 2.73, "asymmetry": 0.09, "isotope": "2H", "quadrupole_coupling_size_MHz": 0.189, "highest_NQR_line_MHz": 0.146}, "H12": {"Vzz_1e21_V_per_m2": 3.54, "asymmetry": 0.12, "isotope": "2H", "quadrupole_coupling_size_MHz": 0.244, "highest_NQR_line_MHz": 0.191}, "S1": {"Vzz_1e21_V_per_m2": 1.32, "asymmetry": 0.46, "isotope": "33S", "quadrupole_coupling_size_MHz": 2.22, "highest_NQR_line_MHz": 1.15}, "S2": {"Vzz_1e21_V_per_m2": 1.55, "asymmetry": 0.59, "isotope": "33S", "quadrupole_coupling_size_MHz": 2.61, "highest_NQR_line_MHz": 1.38}}}, "ground_state": {"method": "r²SCAN+rVV10", "program": "dft", "energy_above_hull_meV_per_atom": 192, "magnetic_order": "none"}, "notes_on_the_results": {"notes": ["By Löwdin's projections, N1's p orbital along the axis of Vzz holds 1.50 electrons, and the two across it 1.14 each on average; N3's p orbital along the axis of Vzz holds 1.50 electrons, and the two across it 1.14 each on average; N4's p orbital along the axis of Vzz holds 1.08 electrons, and the two across it 1.39 each on average. These counts move charge from anions to cations, so they compare only between sites with like neighbours, and to about 0.03 electron. In our tests such counts followed large changes of a gradient, but not always those of about 10%.", "Where the asymmetry is near 1, Vzz's sign and axis say little."]}, "run_times": {"this_property": ["r²SCAN+rVV10 single point with electric field gradients (68 atoms, 72 k-points): 38 s on 16 vCPUs (AMD EPYC).", "r²SCAN+rVV10 single point (68 atoms, 72 k-points): 55 s on 16 vCPUs (AMD EPYC).", "Together these used 25 vCPU-minutes."]}}